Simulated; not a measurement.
{"formula": "CuFe(NO)(CN)5", "space_group": "I4mm", "property": "magnetic ground state among collinear orders", "method": {"name": "r²SCAN", "program": "dft", "known_error": "On insulators without a U in our tests, it told rightly whether a magnet has a net moment or is an antiferromagnet in 124 of 135, missed measured ordered moments by 0.4 μB on average, and gave an order to 9 of 22 that really have none. Its competing phases and elements may have used any of our builds. Put on one zero, their energies agreed within 0.13 meV per atom in nine of ten, but about one magnetic run in fifty ended in another state."}, "notes": ["The moments are spins alone, and a site's is that within a sphere whose radius is about 0.4 of its atom's shortest bond.", "A label such as N3 counts that element's sites, in the structure's order."], "caution": "Some of these results are doubtful; see the notes after them.", "values": {"magnetic_order": "antiferromagnetic", "kind_of_order_is_decided_in_this_method": true, "net_moment_μB_per_formula_unit": 0.0, "site_moments_μB": {"Cu": [0.73, -0.73], "N3": [0.04, -0.04]}, "list_of_orders": [{"order": "the ground state's order (spins opposed in half of the Cu–Cu pairs at 7.08 Å and half at 7.41 Å)", "energy_meV_per_magnetic_atom": -0.6}, {"order": "parallel spins", "energy_meV_per_magnetic_atom": 0}, {"order": "spins opposed in none of the Cu–Cu pairs at 7.08 Å and all at 7.41 Å", "energy_meV_per_magnetic_atom": 0.1}, {"order": "spins opposed in all of the Cu–Cu pairs at 7.08 Å and half at 7.41 Å", "energy_meV_per_magnetic_atom": 0.2}]}, "structure": {"cell": {"a": 7.081, "c": 10.929}, "sites": [["Cu", "2a", 0, 0, 0], ["Fe", "2a", 0, 0, 0.481], ["C", "2a", 0, 0, 0.3044], ["C", "8c", 0.1908, 0.1908, 0.4711], ["O", "2a", 0, 0, 0.7342], ["N", "2a", 0, 0, 0.1986], ["N", "2a", 0, 0, 0.6311], ["N", "8c", 0.194, 0.194, 0.9748]], "relaxed_in": "r²SCAN", "starting_structure": "a calculated one from the Materials Project"}, "ground_state": {"method": "r²SCAN", "program": "dft", "energy_above_hull_meV_per_atom": 553}, "notes_on_the_results": {"notes": ["By their coarse meshes of k-points, the list's energies can be several meV off.", "Spins are opposed in half of the Cu–Cu pairs at 7.08 Å and in half at 7.41 Å. The spins form alternating (101) layers, 5.9 Å apart. With its spins parallel, the net moment is 1.00 μB per formula unit, which counts the spin outside the spheres too. The spins lie 7.1 Å or more apart and hardly couple, so they would be paramagnetic at all but the lowest temperatures.", "This is the lowest state found from ten collinear starts. The list's distances and energies, per Cu, are from rougher runs with fewer k-points, on the structure relaxed from parallel spins. With the full k-points, and relaxed only where that promised a gain, this state lies 0.6 meV per Cu below parallel spins. Relaxing this order promised next to no gain, so its structure is the one to which the parallel start relaxed. The list leaves out the state without moments, which lies at +563.", "Without a U, the gap in r²SCAN of a compound with moments on an open d shell can be several times too narrow."]}}